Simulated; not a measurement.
{"formula": "Mo2O3(PO4)2", "space_group": "P2_1/m", "property": "orbital make-up of the electronic states", "method": {"name": "r²SCAN, with Löwdin's projections of the states", "program": "our DFT code", "known_error": "In our tests on 61 crystals, our DFT code and VASP agreed within 0.05 eV on a centre and 1 point on a share nine times in ten, but another choice of orbitals often changes a share by 10 to 60% of itself, and typically moves a centre by 0.1 eV, or by 0.3 for an early metal's d and 0.7 for a metal's p."}, "notes": ["Our DFT code projects the states on free atoms' orbitals, made orthogonal by Löwdin's method, and our own script averages over energy, so counts and shares are approximate.", "A shell's centre is the mean energy of the middle 80% of its filled states, over all its element's atoms, and its marks are the means around their 10% and 90% points. Its count includes its share of the bonds, so a formally empty shell has one too.", "What a shell has below the lowest energy that is counted, as in the 2s bands of N, O and F, is left out, so its count can be short.", "Energies are from the valence-band top, and states are counted down to −12 eV. A shell may have gaps between its marks, so its centre is a mean and needn't be a level. Weight in a distant band can pull a mark far out, and the centre too.", "The shares of the highest filled and the lowest empty state are means over any states that are degenerate with them. Those within 0.3 eV can differ, since a flatter band nearby can outweigh that state.", "The rest of the states lies in shells that aren't named, such as most elements' outer s, or in no orbital, as between the atoms. Most metals' empty p shells aren't projected on, so their neighbours' counts and shares take in part of that weight.", "The remaining notes are on the crystal's structure and ground state.", "The gap in r²SCAN is typically 20 to 30% too narrow, by our tests."], "caution": "The crystal's structure or ground state is in some doubt; see the notes after the results.", "values": {"filled_shells": {"Mo 4d": {"electrons_per_atom": 3.4, "centre_eV": -4.36, "lower_mark_eV": -7.1, "upper_mark_eV": -2.3}, "P 3p": {"electrons_per_atom": 1.0, "centre_eV": -5.27, "lower_mark_eV": -7.1, "upper_mark_eV": -2.2}, "O 2p": {"electrons_per_atom": 4.8, "centre_eV": -2.86, "lower_mark_eV": -6.5, "upper_mark_eV": -0.6}}, "shares_within_0.3_eV_of_the_valence_band_top_percent": {"O 2p": 98, "Mo 4d": 1, "the rest": 1}, "shares_within_0.3_eV_of_the_conduction_band_bottom_percent": {"Mo 4d": 64, "O 2p": 29, "P 3p": 3, "the rest": 4}, "shares_of_the_highest_filled_state_percent": {"O 2p": 99, "the rest": 1}, "shares_of_the_lowest_empty_state_percent": {"Mo 4d": 66, "O 2p": 26, "P 3p": 4, "the rest": 5}}, "structure": {"cell": {"a": 7.539, "b": 6.349, "c": 9.037, "beta": 105.06}, "sites": [["Mo", "2e", 0.1036, 0.25, 0.214], ["Mo", "2e", 0.3256, 0.25, 0.6495], ["P", "2e", 0.5658, 0.25, 0.3822], ["P", "2e", 0.9913, 0.25, 0.8317], ["O", "2e", 0.1003, 0.25, 0.7046], ["O", "2e", 0.1277, 0.25, 0.9862], ["O", "2e", 0.145, 0.25, 0.4134], ["O", "2e", 0.3998, 0.25, 0.2492], ["O", "2e", 0.4697, 0.25, 0.8224], ["O", "2e", 0.5187, 0.25, 0.5393], ["O", "2e", 0.8733, 0.25, 0.1551], ["O", "4f", 0.1347, 0.5578, 0.1989], ["O", "4f", 0.3107, 0.5545, 0.6172]], "relaxed_in": "r²SCAN", "starting_structure": "a calculated one from the Materials Project"}, "ground_state": {"method": "r²SCAN", "program": "our DFT code", "energy_above_hull_meV_per_atom": 7, "magnetic_order": "none"}, "notes_on_the_results": {"notes": ["The remaining notes are on the crystal's structure and ground state.", "The crystal's relaxation began in space group P-1 with 30 atoms in the primitive cell, and ended within 0.03 Å of the higher symmetry of space group P2_1/m.", "The crystal lies 7 meV per atom above another structure of this formula, one built by analogy with a form of W₂P₂O₁₁, in space group Pnma."]}, "run_times": {"this_property": ["Our DFT code, r²SCAN single point with density of states (30 atoms, 48 k-points, 504-point k-mesh for the density of states): 67 s on 16 vCPUs (AMD EPYC)."]}}